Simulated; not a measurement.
{"material": "amorphous Si₈₆Ge₁₄ oxide", "family": "silicate glasses and oxynitrides", "design": {"base": "Si", "second": "Ge", "second_percent": 14, "third": null, "third_percent": 0, "fourth": null, "fourth_percent": 0, "nitrogen": 0}, "nominal_atomic_percent": {"Ge": 4.67, "O": 66.67, "Si": 28.67}, "method": "The learned potential PET-MAD-S 1.6 cooled 6 melts of about 100 atoms (starting temperature 4200 to 4500 K) at 92 to 99 K/ps, with its pressure corrected to DFT's, to 45% of their starting temperature, and then to 300 K in a few ps. r²SCAN+rVV10 then relaxed each glass's atoms and volume at 0 K. Springs kept the hot anions from pairing. So fast a quench leaves more disorder than a real glass has, and the composition may really crystallise or unmix. VASP then calculated the cells in r²SCAN+rVV10 at one k-point, without spin. A cell counts as relaxed if no force is over 0.15 eV/Å. A learned potential proposes how the ions follow a strain or a field, and directions in which it slides are pinned. That can leave one cell's modulus a fifth too high. The moduli are Voigt's averages, an upper bound. Neighbours are counted within 1.32 times the cation's usual distance to its three nearest anions, and their means are over the cations. The mean bond length averages each kind of bond's median. The formation energy is from the elements' crystals and molecules, whose runs had their own cutoff and k-meshes, with no correction. The electrons' responses are plain r²SCAN's. The spectrum is of independent electrons on a finer mesh, with the empty bands raised by HSE06's shift. Tauc's line is fitted where α is 30,000 to 100,000 per cm, and no gap is given where it ends well below the cells' lowest transitions. The index is at 633 nm, from ε∞ in a finite field, with that spectrum's dispersion.", "check_against_measurements": {"summary": "Against measurements on dense films and bulk glasses of oxides and oxynitrides, this method's mean error, and its root-mean-square error in a change, were: density 1% low and 5% (45 cases); Young's modulus 18% low and 21% (29 cases); index 1% high and 3% (34 cases); dielectric constant κ 3% low and 37% (76 cases); Tauc gap 13% low and 23% (31 cases, and 1 with no value). Over amorphous materials of all sorts, they were 1% high and 2% for 50 bond lengths, and 1% high and 13% for 53 coordination numbers. No formation energy or thermal conductivity was compared.", "properties": {"density": {"bar": "met", "least_change_taken_as_resolved": "12%"}, "Young's modulus": {"bar": "missed, with an error in a change of 21% (23% among films), against a bar of 11% and 64% for predicting no change", "least_change_taken_as_resolved": "26%"}, "refractive index": {"bar": "missed, with an error in a change of 4.1% among films, against a bar of 3.5% and 19% for predicting no change", "least_change_taken_as_resolved": "7%"}, "dielectric constant κ": {"bar": "missed, with an error in a change of 37% (45% among films), against a bar of 15% and 90% for predicting no change", "least_change_taken_as_resolved": "57%"}, "Tauc gap": {"bar": "missed, with an error in a change of 23%, against a bar of 9% and 39% for predicting no change", "least_change_taken_as_resolved": "26%"}, "mean bond length": {"bar": "missed, with an error in a change of 2.7% among films, against a bar of 2% and 22% for predicting no change", "least_change_taken_as_resolved": "4%"}, "mean coordination number": {"bar": "missed, with an error in a change of 13% (15% among films), against a bar of 10% and 69% for predicting no change", "least_change_taken_as_resolved": "17%"}}}, "density_g_per_cm3": {"mean": 2.507, "standard_error": 0.036, "cells": 6}, "youngs_modulus_gpa": {"mean": 66.405, "standard_error": 2.191, "cells": 6}, "refractive_index": {"mean": 1.49, "standard_error": 0.007, "cells": 4}, "static_dielectric_constant": {"mean": 4.062, "standard_error": 0.07, "cells": 4}, "tauc_gap_ev": {"mean": 6.314, "standard_error": 0.247, "cells": 4}, "mean_coordination": {"mean": 4.01, "standard_error": 0.006, "cells": 6}, "mean_bond_length_angstrom": {"mean": 1.639, "standard_error": 0.001, "cells": 6}, "formation_energy_ev_per_atom": {"mean": -2.792, "standard_error": 0.009, "cells": 6}, "reuss_lower_bound_on_youngs_modulus_gpa": 59.494, "neighbours": {"Ge": {"O": {"number": 4.071, "median_distance_angstrom": 1.75}}, "O": {"Ge": {"number": 0.285, "median_distance_angstrom": 1.75}, "Si": {"number": 1.72, "median_distance_angstrom": 1.621}}, "Si": {"O": {"number": 4.0, "median_distance_angstrom": 1.621}}}, "spectrum": {"note": "Near and below the gap it includes the defect states that so fast a quench leaves.", "photon_energy_ev": [5.3, 5.8, 6.3, 6.8, 7.3, 7.8, 8.3, 8.8, 9.3], "epsilon_2": [0.0, 0.0, 0.001, 0.035, 0.13, 0.256, 0.423, 0.499, 0.446]}, "notes_on_the_results": {"remarks": ["HSE06's highest filled and lowest empty levels at Γ, which may be a defect's, lie 6.18, 6.52, 6.37, 6.41 eV apart in the cells. It puts the six levels on each side of the gap 1.33 eV further apart, on average, than r²SCAN does.", "Tauc's line is fitted to the cells' mean r²SCAN spectrum of independent electrons, raised by that much, where α is 30,000 to 100,000 cm⁻¹. α first reaches 10,000 cm⁻¹ at 6.90 eV and 100,000 cm⁻¹ at 8.30 eV.", "The cells' own indices are 1.479, 1.481, 1.492, 1.508, and those cells' mean density is 2.464 g/cm³."]}, "run_times": ["melt and quench on the learned potential PET-MAD-S 1.6 (with VASP's single points, to correct its pressure), 6 runs (99 to 102 atoms): 6,043 to 8,438 s each on 4 vCPUs (AMD EPYC).", "r²SCAN+rVV10 relaxation in VASP, 6 runs (99 to 102 atoms): 420 to 2,054 s each on 16 vCPUs (AMD EPYC, Intel Xeon).", "r²SCAN response to a field in VASP, 4 runs (99 to 102 atoms): 1,317 to 1,893 s each on 16 vCPUs (AMD EPYC).", "r²SCAN+rVV10 force constants in VASP, 4 runs (99 to 102 atoms): 794 to 1,789 s each on 16 vCPUs (AMD EPYC, Intel Xeon).", "r²SCAN+rVV10 elastic constants in VASP, 6 runs (99 to 102 atoms): 1,362 to 2,485 s each on 16 vCPUs (AMD EPYC).", "HSE06 levels in VASP, 4 runs (99 to 102 atoms): 157 to 307 s each on 16 vCPUs (AMD EPYC).", "r²SCAN optical spectrum in VASP, 4 runs (99 to 102 atoms): 490 to 1,256 s each on 16 vCPUs (AMD EPYC).", "r²SCAN response to a field in VASP (again, by damped steps, as the Born charges had missed their sum rule) (99 atoms): 1,747 s on 16 vCPUs (AMD EPYC)."]}